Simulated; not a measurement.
{"formula": "C12H9Cl4N2O2", "space_group": "P-1", "property": "refractive index and optical absorption", "method": {"name": "r²SCAN+rVV10 by independent particles, moved to HSE06's gap, without excitons, local fields, phonons or spin–orbit coupling", "program": "dft", "known_error": "In our tests on three crystals of molecules or rare-gas atoms the refractive index was 6 to 9% too high, partly because their relaxed cells are denser than the measured ones."}, "notes": ["Local fields, which are strong in a molecule or a molecular ion, would lower the index most along its bonds, and can halve the birefringence, though they hardly changed a carbonate's.", "The onsets rest on HSE06's gap, which is too narrow in such crystals, and leave out excitons, which lower a real edge and so take back much of that error, or reverse it. In our two tests, that gap lay 0.3 and 0.4 eV above the measured edge of absorption.", "Coordinates of k are in the reciprocal axes of the conventional cell."], "caution": "Some of these results are doubtful; see the notes after them.", "values": {"refractive_index_at_long_wavelengths": 2.13, "electronic_permittivity": 4.54, "refractive_index_at_589_nm": 1.93, "refractive_index_at_589_nm_by_polarisation": {"at 33° from a": 1.28, "at 25° from b": 2.09, "at 51° from c": 2.26}, "birefringence_at_long_wavelengths": 0.658, "birefringence_at_589_nm": 0.981, "abbe_number": null, "onset_of_direct_absorption_at_1_per_μm_eV": 1.27, "onset_above_band_gap_eV": 0.03, "onset_of_direct_absorption_at_10_per_μm_eV": 1.27, "direct_absorption_at_589_nm_per_μm": 0.014, "efficiency_of_an_ideal_solar_cell_0.5_μm_thick_by_direct_absorption_percent": 12.3}, "structure": {"cell": {"a": 6.943, "b": 9.441, "c": 10.986, "alpha": 106.99, "beta": 89.33, "gamma": 109.43}, "sites": [["C", "2i", 0.0112, 0.1918, 0.4607], ["C", "2i", 0.0349, 0.5702, 0.3419], ["C", "2i", 0.1392, 0.2526, 0.573], ["C", "2i", 0.1433, 0.7515, 0.5534], ["C", "2i", 0.1747, 0.6325, 0.4511], ["C", "2i", 0.2487, 0.4376, 0.7867], ["C", "2i", 0.2649, 0.0595, 0.9769], ["C", "2i", 0.2812, 0.9087, 0.9731], ["C", "2i", 0.2945, 0.1803, 0.0881], ["C", "2i", 0.31, 0.8921, 0.0986], ["C", "2i", 0.3505, 0.1701, 0.2111], ["C", "2i", 0.3432, 0.0142, 0.2095], ["H", "2i", 0.0385, 0.1014, 0.3835], ["H", "2i", 0.0375, 0.4722, 0.2615], ["H", "2i", 0.1659, 0.3895, 0.8586], ["H", "2i", 0.2376, 0.7953, 0.6435], ["H", "2i", 0.2651, 0.2149, 0.5887], ["H", "2i", 0.29, 0.5652, 0.8176], ["H", "2i", 0.337, 0.4807, 0.3908], ["H", "2i", 0.384, 0.4039, 0.7701], ["H", "2i", 0.4289, 0.628, 0.5387], ["O", "2i", 0.2648, 0.8017, 0.8712], ["O", "2i", 0.3868, 0.2838, 0.3117], ["N", "2i", 0.1139, 0.371, 0.6671], ["N", "2i", 0.3299, 0.5786, 0.458], ["Cl", "2i", 0.1962, 0.0751, 0.8333], ["Cl", "2i", 0.2617, 0.353, 0.0884], ["Cl", "2i", 0.2883, 0.706, 0.1], ["Cl", "2i", 0.3659, 0.9862, 0.3562]], "relaxed_in": "r²SCAN+rVV10", "starting_structure": "a measured one from the Crystallography Open Database"}, "ground_state": {"method": "r²SCAN+rVV10", "program": "dft", "energy_above_hull_meV_per_atom": 302, "magnetic_order": "none"}, "notes_on_the_results": {"notes": ["Every transition is moved up by 0.35 eV, which makes the least direct gap 1.27 eV, as in HSE06. The band gap in HSE06 is 1.24 eV, and without phonons nothing is absorbed between the two.", "The transition across r²SCAN+rVV10's least direct gap, at the zone-boundary point k = (0.5, −0.5, 0), is weak: its Kane energy 2|p|²/m is 0.30 eV, as a mean over polarisations. The first transition at that point whose mean Kane energy is 1 eV or more lies 1.99 eV higher. But absorption is strong just above that gap, so the transition across the least direct gap doesn't describe the edge.", "Some polarisation reaches 1 per μm at 1.27 eV, but from 1.65 to 2.14 eV none does, and only at 3.19 eV do they all. The first polarisation lies at 34° from a and the last at 47° from a, 49° apart. In between, the strongest absorption falls back to 0.00 per μm, at 1.65 eV.", "Up to 8 eV, the mean ε₂, smoothed by 0.1 eV, has 6 peaks, of which the lowest in energy and the most prominent are 6.6 at 1.3 eV, 5.7 at 3.3 eV, 4.3 at 4.6 eV and 2.0 at 6.6 eV.", "Light of 589 nm lies above the direct gap, so the index there is the real part of a complex one, which we haven't tested and which can change fast with the wavelength. The mean index rises by 0.2386 from 656 to 486 nm, for an Abbe number of 3.9, which doesn't count, since the crystal absorbs at or near those wavelengths.", "Sunlight (AM1.5G) offers 37.9 mA/cm² above the band gap of 1.24 eV, of which a film 500 nm thick on a mirror, with no reflection at its front, absorbs 14.5. With only the radiative loss of a perfect absorber with that gap, a film's efficiency would be 12.3%.", "A weaker band lies below the main absorption, and the onset at 1 per μm may be either's.", "The remaining notes are on the crystal's structure and ground state.", "Its volume ends 5% smaller than in the measured structure from which it began. The calculation leaves out thermal and zero-point expansion.", "In our tests on crystals of molecules, so narrow a gap in r²SCAN+rVV10 was typically 25 to 40% narrower than HSE06's, which may itself be too narrow."]}, "run_times": {"this_property": ["HSE06 single point with band energies (58 atoms, 16 k-points, bands at 4 k-points): 50 s on 32 vCPUs (Intel Xeon).", "r²SCAN+rVV10 single point with independent-particle optics (58 atoms, 60 k-points, 257 bands, k·p interpolation between the k-points): 50 s on 16 vCPUs (AMD EPYC).", "r²SCAN+rVV10 single point with independent-particle optics (58 atoms, 60 k-points, 1 k-point for the optics, 71 empty bands): 32 s on 16 vCPUs (AMD EPYC).", "Together these used 49 vCPU-minutes."]}}